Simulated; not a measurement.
{"material": "amorphous SiO₂/largely crystalline HfO₂ with an oxide layer of 75% Lu and 25% La", "family": "dipole layers between amorphous silica and largely crystalline hafnia", "design": {"dopant": "La", "codopant": "Lu", "share": 75}, "added_cations_1e14_per_cm2": {"La": 1.81, "Lu": 5.44}, "method": "Learned potentials made this structure. NEP89 quenched the two films, and PET-MAD relaxed them, and then, with every mass set to 25 u, melted the middle of the stack at 5000 K, held it at 3200 K for 4.5 ps, cooled it to 1400 K in 9 ps and then to 100 K, and relaxed it. r²SCAN at 500 eV (PAW, Γ point, dipole correction) then relaxed it for up to 12 steps, towards 0.12 eV/Å. Atoms tagged 0 stayed where the potentials put them, and those tagged 2 moved as one body. The undoped stacks' and crystalline oxides' values were calculated beforehand in the DFT code, with the same PAW files. A threshold shift is the vacuum step of a blank, which is the same stack with a layer of HfO₂, less this stack's.", "check_against_measurements": "This method missed its check: for six elements, differences between mean shifts were 0.32 V off, where 0.25 was allowed and predicting no change gives 0.44. That supports a large change's direction, and not its size. The other quantities are unchecked. No measured shift was compared for Lu.", "limits": "There is no silicon channel, gate metal or fixed charge, and the layer was put at the interface by hand. The potentials have no explicit long-range electrostatics. PET-MAD's energies favour large dipoles more than r²SCAN's do, so it probably exaggerates differences between layers. The slab's free faces can set its gap. The melt's height is fixed by an assumed volume for each oxide, which the added thickness mostly repeats.", "note": "This is one small glass. Its step scatters from glass to glass by 0.6 to 1.2 V, depending on the layer, so only the mean of many is a prediction. A state's shares are as the DFT code divides it among the atoms, and another division would give other shares.", "zero_of_the_shifts": "The blank only adds HfO₂ to HfO₂, which should shift nothing, yet its vacuum step lies 0.26 ± 0.05 V from that of the stack with no layer, for an unknown cause. So the zero of these shifts is unsure by about that much, and those from the blank were mostly more negative than the measured ones.", "threshold_shift_of_all_cells_V": {"mean": -0.294, "standard_error": 0.073, "cells": 128, "mean_from_the_stack_with_no_layer": -0.029}, "r2SCAN": {"vacuum_step_hafnia_less_silica_eV": -0.822, "slab_gap_eV": 4.284, "highest_filled_state_shares": {"O": 0.9, "Si": 0.02, "Hf": 0.0, "Lu": 0.07, "La": 0.0}, "lowest_empty_state_shares": {"O": 0.45, "Si": 0.01, "Hf": 0.47, "Lu": 0.03, "La": 0.04}, "threshold_shift_V": -0.703, "largest_force_left_eV_per_angstrom": 1.548, "dopants": {"La": {"effective_coordination_number": 4.85, "oxygen_bond_angstrom": 2.4, "share_of_its_oxygens_on_Si": 0.5, "share_of_its_oxygens_on_Hf": 0.5}, "Lu": {"effective_coordination_number": 5.18, "oxygen_bond_angstrom": 2.178, "share_of_its_oxygens_on_Si": 0.52, "share_of_its_oxygens_on_Hf": 0.56}}, "Si_O_Si_bridges": 40, "oxygens_on_one_Si": 16, "O_O_bonds": 0}, "structure_from_the_learned_potentials": {"cell_angstrom": [10.5, 10.5, 29.0], "elements": "O Si Si O O O Si O O O O Si O Si Si O Si Si O O O Si Si O O O O O O O O O Si O O O Si Si O O O Si O O O O Si O Si O Si O O O O Si O O Si Si O O Si Si O O Si O Si O O O Hf O O Hf O O Hf O O O Hf Hf Hf O O Hf O O Hf O O Hf O O O Hf O O O O O O Hf Hf O O O O O O O O O O O Hf Hf O O O O O O Hf Hf O O Hf O O Hf Hf Hf O O O O Hf O Hf Hf Hf O O O Lu O Lu Lu O O O La O O La O Lu O Lu Lu O", "tags": "11011110011110101111101110110111100101000000001100000110011111001001000012212211222112212211122211111112211121121222122111212212221122222111122111111111111111111111", "positions_angstrom": [[1.291, 2.374, 9.574], [1.84, 8.158, 9.286], [0.545, 3.571, 8.736], [0.795, 5.575, 12.111], [10.417, 4.528, 9.856], [6.44, 5.78, 12.135], [5.136, 2.593, 11.689], [4.433, 6.752, 5.149], [5.133, 9.379, 5.645], [8.539, 9.185, 10.197], [4.852, 5.51, 9.374], [9.465, 7.872, 10.513], [6.707, 3.092, 12.144], [8.955, 9.348, 6.786], [2.165, 0.054, 13.149], [5.259, 4.156, 5.205], [3.034, 6.178, 15.198], [9.3, 10.105, 16.578], [8.067, 9.13, 16.362], [5.154, 1.907, 10.151], [8.854, 6.699, 9.571], [8.358, 6.497, 8.039], [4.029, 9.148, 11.112], [3.211, 7.5, 16.18], [1.431, 0.716, 11.851], [4.256, 7.725, 7.587], [0.54, 8.111, 10.248], [9.233, 7.661, 12.076], [6.817, 6.023, 7.963], [4.796, 1.566, 12.834], [3.481, 9.86, 12.449], [9.682, 0.728, 15.481], [5.768, 0.6, 9.4], [9.848, 2.943, 7.762], [9.446, 10.3, 8.0], [4.576, 7.694, 11.534], [4.066, 5.213, 5.583], [0.605, 1.738, 10.938], [5.896, 3.523, 7.616], [5.955, 1.586, 5.69], [10.474, 4.151, 5.472], [6.244, 3.152, 6.07], [1.408, 8.662, 7.823], [2.59, 8.597, 5.582], [10.284, 9.016, 5.86], [8.441, 7.936, 7.36], [7.248, 4.51, 11.529], [9.795, 0.966, 10.385], [6.064, 0.06, 6.304], [7.864, 3.404, 5.883], [1.165, 8.214, 6.29], [2.559, 4.74, 5.136], [1.379, 4.453, 7.639], [7.376, 0.817, 9.388], [0.091, 9.137, 16.861], [1.242, 4.994, 6.087], [0.971, 6.608, 6.118], [2.524, 6.681, 9.204], [10.344, 4.496, 11.493], [8.814, 0.117, 9.46], [5.361, 9.852, 10.409], [7.075, 4.294, 9.908], [9.262, 3.897, 6.547], [3.867, 6.323, 8.376], [2.871, 9.177, 9.972], [5.434, 0.229, 7.803], [4.122, 8.143, 5.988], [2.643, 6.733, 13.711], [6.134, 4.733, 8.677], [9.126, 5.378, 7.189], [7.634, 10.082, 6.146], [3.843, 5.244, 7.182], [3.902, 2.32, 18.486], [5.603, 7.633, 22.048], [5.601, 10.356, 21.854], [9.212, 5.458, 15.923], [9.102, 7.632, 22.046], [7.354, 5.146, 23.809], [9.036, 5.245, 19.672], [7.445, 1.131, 20.177], [9.105, 10.356, 21.855], [0.352, 2.706, 23.859], [9.102, 3.853, 23.436], [9.089, 10.186, 19.833], [7.41, 2.145, 18.305], [3.851, 5.147, 23.809], [9.1, 2.382, 22.046], [0.513, 7.604, 18.244], [3.851, 7.955, 23.861], [7.352, 2.705, 23.864], [6.125, 9.32, 15.895], [7.468, 9.05, 19.783], [5.628, 0.982, 18.238], [9.104, 9.102, 23.438], [0.353, 7.954, 23.861], [0.353, 10.397, 23.812], [2.196, 8.872, 18.119], [2.219, 4.96, 19.708], [5.047, 5.933, 17.931], [1.374, 9.339, 13.891], [7.284, 6.018, 20.14], [2.419, 1.075, 14.424], [0.366, 6.002, 20.157], [0.351, 5.147, 23.809], [2.103, 3.852, 23.436], [3.864, 7.613, 18.326], [3.852, 6.353, 20.173], [8.89, 0.542, 17.935], [7.352, 10.395, 23.811], [7.199, 2.798, 16.396], [4.096, 2.857, 16.461], [9.104, 5.106, 21.852], [3.896, 3.791, 19.985], [2.103, 10.355, 21.854], [5.603, 5.107, 21.853], [5.603, 2.382, 22.049], [5.477, 8.753, 17.828], [5.603, 3.853, 23.436], [7.352, 6.518, 22.336], [4.25, 10.096, 15.726], [5.93, 3.54, 18.55], [0.402, 0.85, 20.203], [2.103, 2.381, 22.046], [8.767, 3.506, 18.939], [3.852, 2.706, 23.862], [3.852, 1.266, 22.337], [5.462, 5.091, 19.729], [7.353, 7.954, 23.863], [2.101, 5.106, 21.853], [2.102, 9.102, 23.437], [2.454, 0.913, 17.842], [0.082, 8.787, 19.71], [0.351, 6.517, 22.335], [5.603, 9.103, 23.438], [0.351, 1.266, 22.336], [2.102, 7.633, 22.045], [3.852, 10.396, 23.812], [3.93, 9.023, 19.872], [2.098, 6.362, 18.302], [2.143, 10.35, 19.629], [9.52, 6.173, 17.865], [7.351, 1.267, 22.338], [3.852, 6.518, 22.335], [5.719, 9.977, 19.618], [6.08, 8.136, 14.359], [3.731, 1.081, 20.167], [0.185, 2.946, 11.928], [0.603, 7.33, 13.277], [7.359, 5.485, 15.581], [5.681, 4.568, 16.383], [4.249, 5.767, 12.559], [1.966, 5.088, 15.743], [8.79, 4.682, 11.942], [4.437, 5.383, 14.786], [1.474, 2.952, 16.145], [9.79, 3.618, 15.392], [10.053, 6.827, 14.918], [6.857, 8.09, 12.418], [6.656, 0.583, 14.959], [4.64, 1.435, 14.88], [1.978, 3.489, 18.4], [8.273, 2.099, 14.801], [2.246, 9.64, 16.028], [4.205, 3.895, 11.7]]}, "structure_after_r2SCAN": {"cell_angstrom": [10.5, 10.5, 29.0], "elements": "O Si Si O O O Si O O O O Si O Si Si O Si Si O O O Si Si O O O O O O O O O Si O O O Si Si O O O Si O O O O Si O Si O Si O O O O Si O O Si Si O O Si Si O O Si O Si O O O Hf O O Hf O O Hf O O O Hf Hf Hf O O Hf O O Hf O O Hf O O O Hf O O O O O O Hf Hf O O O O O O O O O O O Hf Hf O O O O O O Hf Hf O O Hf O O Hf Hf Hf O O O O Hf O Hf Hf Hf O O O Lu O Lu Lu O O O La O O La O Lu O Lu Lu O", "tags": "11011110011110101111101110110111100101000000001100000110011111001001000012212211222112212211122211111112211121121222122111212212221122222111122111111111111111111111", "positions_angstrom": [[1.347, 2.336, 9.456], [1.837, 8.13, 9.274], [0.545, 3.571, 8.736], [0.542, 5.445, 12.168], [10.366, 4.428, 9.883], [6.674, 5.709, 12.033], [5.008, 2.646, 11.553], [4.433, 6.752, 5.149], [5.133, 9.379, 5.645], [8.548, 9.198, 10.2], [4.869, 5.522, 9.356], [9.463, 7.863, 10.503], [6.631, 2.915, 12.082], [8.955, 9.348, 6.786], [2.131, -0.216, 12.868], [5.259, 4.156, 5.205], [2.71, 5.71, 14.762], [8.914, 9.566, 15.872], [7.846, 8.363, 15.553], [5.091, 1.973, 10.017], [8.881, 6.684, 9.558], [8.358, 6.497, 8.039], [4.124, 9.098, 10.961], [2.727, 6.988, 15.816], [1.516, 0.508, 11.56], [4.256, 7.725, 7.587], [0.541, 8.093, 10.24], [9.189, 7.633, 12.06], [6.817, 6.023, 7.963], [4.44, 1.673, 12.661], [3.55, 9.676, 12.359], [9.141, 0.225, 14.781], [5.78, 0.666, 9.358], [9.848, 2.943, 7.762], [9.446, 10.3, 8.0], [4.778, 7.679, 11.257], [4.066, 5.213, 5.583], [0.711, 1.635, 10.794], [5.896, 3.523, 7.616], [5.955, 1.586, 5.69], [10.474, 4.151, 5.472], [6.244, 3.152, 6.07], [1.408, 8.662, 7.823], [2.59, 8.597, 5.582], [10.284, 9.016, 5.86], [8.441, 7.936, 7.36], [7.255, 4.34, 11.48], [9.794, 0.994, 10.351], [6.064, 0.06, 6.304], [7.864, 3.404, 5.883], [1.165, 8.214, 6.29], [2.559, 4.74, 5.136], [1.379, 4.453, 7.639], [7.391, 0.872, 9.387], [-0.127, 8.86, 16.121], [1.242, 4.994, 6.087], [0.971, 6.608, 6.118], [2.498, 6.647, 9.176], [10.304, 4.261, 11.501], [8.806, 0.126, 9.444], [5.411, 9.947, 10.387], [7.103, 4.187, 9.851], [9.262, 3.897, 6.547], [3.867, 6.323, 8.376], [2.922, 9.139, 9.885], [5.434, 0.229, 7.803], [4.122, 8.143, 5.988], [2.532, 6.497, 13.355], [6.134, 4.733, 8.677], [9.126, 5.378, 7.189], [7.634, 10.082, 6.146], [3.843, 5.244, 7.182], [3.561, 1.673, 17.98], [5.222, 6.799, 21.507], [5.221, 9.522, 21.314], [8.941, 4.861, 15.372], [8.722, 6.799, 21.506], [6.974, 4.313, 23.269], [8.684, 4.434, 19.118], [7.021, 0.41, 19.578], [8.724, 9.522, 21.314], [-0.029, 1.872, 23.319], [8.722, 3.02, 22.896], [8.647, 9.351, 19.23], [7.016, 1.396, 17.733], [3.471, 4.313, 23.269], [8.72, 1.548, 21.506], [0.078, 6.95, 17.119], [3.471, 7.121, 23.321], [6.972, 1.871, 23.324], [5.823, 8.503, 15.488], [6.962, 8.33, 19.306], [5.238, 0.287, 17.648], [8.723, 8.269, 22.897], [-0.028, 7.121, 23.32], [-0.027, 9.564, 23.271], [1.714, 8.222, 17.689], [1.797, 4.265, 19.159], [4.641, 5.284, 17.445], [1.261, 9.099, 13.52], [6.931, 5.218, 19.611], [2.29, 0.73, 14.185], [-0.017, 5.03, 19.728], [-0.029, 4.314, 23.269], [1.723, 3.019, 22.895], [3.385, 6.904, 17.903], [3.437, 5.612, 19.654], [8.388, -0.206, 17.3], [6.972, 9.562, 23.271], [6.551, 1.925, 15.664], [3.752, 2.312, 16.032], [8.724, 4.273, 21.311], [3.533, 3.083, 19.451], [1.723, 9.522, 21.314], [5.223, 4.273, 21.313], [5.223, 1.548, 21.508], [5.05, 8.031, 17.34], [5.223, 3.02, 22.896], [6.972, 5.684, 21.795], [4.08, 9.49, 15.208], [5.613, 2.874, 17.999], [0.0, -0.083, 19.639], [1.723, 1.548, 21.506], [8.4, 2.696, 18.35], [3.472, 1.872, 23.322], [3.472, 0.433, 21.797], [5.093, 4.389, 19.198], [6.973, 7.121, 23.323], [1.721, 4.273, 21.312], [1.722, 8.269, 22.896], [2.186, 0.245, 17.351], [-0.809, 7.772, 18.642], [-0.029, 5.683, 21.794], [5.223, 8.27, 22.897], [-0.029, 0.433, 21.796], [1.722, 6.8, 21.504], [3.472, 9.563, 23.272], [3.514, 8.303, 19.394], [1.607, 5.71, 17.796], [1.829, 9.665, 19.116], [9.219, 5.261, 17.324], [6.971, 0.434, 21.797], [3.472, 5.684, 21.795], [5.283, 9.304, 19.103], [5.612, 7.376, 13.964], [3.446, 0.344, 19.649], [0.41, 2.786, 11.88], [0.448, 7.15, 13.255], [7.076, 4.831, 15.164], [5.316, 3.95, 15.914], [4.523, 5.895, 12.514], [1.564, 4.653, 15.15], [8.767, 4.193, 11.985], [4.119, 4.927, 14.53], [1.243, 2.478, 15.564], [9.415, 3.013, 14.882], [10.095, 6.472, 15.076], [6.88, 8.28, 12.409], [6.414, -0.356, 13.968], [4.642, 0.891, 14.56], [1.618, 2.789, 17.85], [7.865, 1.685, 14.1], [2.042, 9.286, 15.719], [4.319, 4.078, 11.495]]}, "run_times": ["melt and quench of 2 cells with the learned potential PET-MAD, 64 runs (164 atoms): 2,063 to 4,478 s each on 4 vCPUs (AMD EPYC, Intel Xeon).", "r²SCAN relaxation, 128 runs (164 atoms): 134 to 1,118 s each on 16 vCPUs (AMD EPYC, Intel Xeon).", "HSE06 single point, 4 runs (164 atoms): 460 to 933 s each on 16 vCPUs (AMD EPYC, Intel Xeon)."]}